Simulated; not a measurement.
{"formula": "CoP3O9", "space_group": "P-1", "property": "band gap", "method": {"name": "HSE06, without phonons or spin–orbit coupling", "program": "dft", "known_error": "In our tests on 44 magnetic insulators of 3d metals, HSE06 missed the measured gap, mostly an edge of absorption, by 0.7 eV on average, and was usually too wide."}, "notes": ["Whether the gap is direct is judged in the zone of the magnetic cell, which is twice as large as the crystal's primitive cell and folds its bands.", "Excitations within a partly filled d shell can absorb light far below this gap.", "The remaining notes are on the crystal's structure and ground state.", "r²SCAN+U can choose the wrong magnetic order, or give one to a crystal that really has none."], "structure": {"cell": {"a": 6.546, "b": 6.814, "c": 7.25, "alpha": 102.47, "beta": 93.19, "gamma": 93.69}, "sites": [["Co", "2i", 0.1532, 0.0936, 0.3608], ["P", "2i", 0.145, 0.2047, 0.9471], ["P", "2i", 0.3377, 0.4419, 0.7012], ["P", "2i", 0.3371, 0.8836, 0.7021], ["O", "2i", 0.0508, 0.8559, 0.1787], ["O", "2i", 0.1226, 0.2476, 0.1539], ["O", "2i", 0.1686, 0.9171, 0.5625], ["O", "2i", 0.1788, 0.3326, 0.5457], ["O", "2i", 0.2593, 0.3943, 0.8966], ["O", "2i", 0.2879, 0.6731, 0.7487], ["O", "2i", 0.2999, 0.0306, 0.8993], ["O", "2i", 0.4467, 0.0778, 0.3362], ["O", "2i", 0.4461, 0.5903, 0.3191]], "relaxed_in": "r²SCAN+U (U = 2.3 eV on Co)", "starting_structure": "a calculated one from the Alexandria database"}, "values": {"band_gap_eV": 2.71, "gap_type": "indirect, but nearly direct", "least_direct_gap_eV": 2.73, "sizes_of_the_largest_moments_within_atomic_spheres_μB": {"Co": 3.11, "O": 0.14}}, "ground_state": {"method": "r²SCAN+U", "program": "dft", "energy_above_hull_meV_per_atom": 48, "band_gap_eV": 1.45, "magnetic_order": "antiferromagnetic", "kind_of_order_is_decided_in_this_method": false}, "notes_on_the_results": {"notes": ["The remaining notes are on the crystal's structure and ground state.", "The crystal lies 48 meV per atom above another structure of this formula, one from the Materials Project in space group Pbcm."]}, "run_times": {"this_property": ["HSE06 single point with band energies (52 atoms, 12 k-points, bands at 6 k-points, spin-polarised): 3.0 min on 32 vCPUs (Intel Xeon)."]}}